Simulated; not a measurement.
{"formula": "Gd2ZnPo2O6(SO4)2", "space_group": "P-1", "property": "magnetic ordering temperature, exchange couplings and magnons", "method": {"name": "r²SCAN fit to collinear orders' energies, with a classical Monte Carlo", "program": "The DFT code and UppASD 6.0.2", "known_error": "Our tests had too few crystals with such spins to give its error."}, "notes": ["These values belong to the calculated collinear order, which may well not be the real one, and another order would have others.", "The couplings are from the energies of collinear orders, with the relaxed crystal held. 17 runs were made, in cells of up to 42 atoms. The k-meshes have 18 to 45 points.", "The model leaves out anisotropy, which can hold a collinear order against a small gain.", "The Curie–Weiss temperature is much rougher than an ordering temperature, and can have the wrong sign where couplings compete.", "A coupling's neighbours are the number of such pairs that an atom of its first site has, on average.", "With the same couplings, quantum spins S would have mean-field and Curie–Weiss temperatures (S + 1)/S times as large as these classical ones.", "The model leaves out the spins' dipolar energy, which matters where they order at a few kelvin.", "The values leave out spin–orbit coupling.", "The remaining notes are on the crystal's structure and ground state.", "Nearly all the compounds of Po from which the hull is built are copies of like elements' compounds, so a missing competing phase is likelier than usual.", "Without spin–orbit coupling, the gap in r²SCAN of a compound of Pb, Bi or Po can be far wider than the real one, as it is in PbTe and Bi₂Te₃.", "With spin–orbit coupling a gap in r²SCAN is usually too narrow, so it needn't be nearer the real one than the gap without.", "r²SCAN can choose the wrong magnetic order, or give one to a crystal that really has none."], "caution": "Some of these results are doubtful; see the notes after them.", "values": {"neel_temperature_K": null, "mean_field_temperature_K": null, "curie_weiss_temperature_K": -1.6, "model_keeps_the_order": false, "magnon_bandwidth_meV": null, "mean_spins_with_what_they_induce_μB": {"Gd": 7.0}, "chief_couplings": [{"pair": "Gd–Gd", "distance_Å": 3.73, "neighbours": 1, "spins": "opposed", "J_meV": -0.47}, {"pair": "Gd–Gd", "distance_Å": 4.35, "neighbours": 1, "spins": "opposed", "J_meV": 0.07}, {"pair": "Gd–Gd", "distance_Å": 5.33, "neighbours": 2, "spins": "parallel", "J_meV": 0.0}, {"pair": "Gd–Gd", "distance_Å": 6.76, "neighbours": 1, "spins": "opposed", "J_meV": -0.01}]}, "structure": {"cell": {"a": 5.329, "b": 7.92, "c": 8.123, "alpha": 62, "beta": 73.1, "gamma": 83.75}, "sites": [["Gd", "2i", 0.0633, 0.256, 0.5189], ["Zn", "1a", 0, 0, 0], ["Po", "2i", 0.5111, 0.7325, 0.1372], ["S", "2i", 0.2602, 0.7498, 0.7554], ["O", "2i", 0.1558, 0.5821, 0.7586], ["O", "2i", 0.1424, 0.7583, 0.9399], ["O", "2i", 0.186, 0.9189, 0.5929], ["O", "2i", 0.2608, 0.9416, 0.153], ["O", "2i", 0.2479, 0.5591, 0.3843], ["O", "2i", 0.2625, 0.1913, 0.7498], ["O", "2i", 0.4532, 0.2622, 0.2736]], "relaxed_in": "r²SCAN", "starting_structure": "a guess, made by putting other elements into another crystal's structure, with its cell estimated from like compounds, by learned potentials and a fit to DFT's volumes"}, "ground_state": {"method": "r²SCAN", "program": "dft", "energy_above_hull_meV_per_atom": 0, "magnetic_order": "antiferromagnetic", "kind_of_order_is_decided_in_this_method": false}, "notes_on_the_results": {"notes": ["They are fitted to E = −Σ J e·e over pairs of unit vectors, so a positive J favours parallel spins. There are 6 couplings, out to 6.8 Å, which take in those of longer bonds. Of the couplings, 2 are too small to tell from none, and taken as none. The fit misses the energies by 0.00 meV per spin, where those energies span 0.54 meV per spin. One of the orders lies 0.07 meV per spin below the calculated order.", "All of one atom's couplings add up to: Gd +0.40 meV. In such a sum each counts as positive where it favours this order. In the model, parallel spins lie 0.41 meV per spin above this order, with the structure held.", "Cooled in UppASD, the model ends in another collinear order, 0.08 meV per spin below this order. That gain is 27.8% of the cooled state's energy. In that state the Gd–Gd pairs at 4.35 Å that are opposed in this order have a mean cosine of +1.00, and the Gd–Gd pairs at 5.33 Å that are parallel in this order have a mean cosine of −1.00.", "In a classical Monte Carlo (UppASD) the cooled state orders at 0.29 K, against 2.1 K in mean field. Since that state isn't the collinear order that was calculated, neither of its temperatures is given as a value.", "The remaining notes are on the crystal's structure and ground state.", "The magnetic order is undecided, since the lowest states are too close to rank with confidence."]}, "run_times": {"this_property": ["r²SCAN single point, 17 runs (spin-polarised): from 50 s (21 atoms, 45 k-points) to 2.3 min (42 atoms, 3×3×3 k-mesh) on 16 vCPUs (Intel Xeon), summing to 27 min.", "UppASD, classical Heisenberg Monte Carlo temperature scan with the model's ground state (2 spins and 5 couplings per cell, supercells of some thousands of spins): 27 s on 16 vCPUs (AMD EPYC).", "Together these used 7.3 vCPU-hours."]}}